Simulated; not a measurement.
{"formula": "La3Cu2S6", "space_group": "I4/mmm", "property": "plasma frequency and Fermi velocity", "method": {"name": "r²SCAN", "program": "The DFT code and BoltzTraP2 26.3.1", "known_error": "In our tests on 28 metals, its plasma frequencies missed the measured ones by 13% in the median and were mostly too high, most of all in the magnets Fe and FeSn, at 1.7 and 2.6 times the measured."}, "notes": ["BoltzTraP2 interpolated the bands from 218 irreducible k-points. The sums over the Fermi surface are at 300 K, without spin–orbit coupling. The plasma frequency is Drude's, unscreened. All electrons are taken to have one mean free path λ, which isn't calculated. Correlations that make electrons heavier are left out."], "caution": "Some of these results are doubtful; see the notes after them.", "values": {"plasma_frequency_eV": 2.75, "rms_fermi_velocity_1e5_m_per_s": 8.25, "resistivity_times_mean_free_path_1e-16_ohm_m2": 54.7, "lowest_plasma_frequency_eV": 0.17, "highest_plasma_frequency_eV": 3.37, "resistivity_times_mean_free_path_along_best_axis_1e-16_ohm_m2": 36.7, "resistivity_times_mean_free_path_along_worst_axis_1e-16_ohm_m2": null}, "structure": {"cell": {"a": 4.569, "c": 22.878}, "sites": [["La", "2a", 0, 0, 0], ["La", "4e", 0, 0, 0.1725], ["Cu", "4e", 0, 0, 0.4023], ["S", "4e", 0, 0, 0.2956], ["S", "8g", 0, 0.5, 0.0824]], "relaxed_in": "r²SCAN", "starting_structure": "a calculated one from the Alexandria database"}, "ground_state": {"method": "r²SCAN", "program": "dft", "energy_above_hull_meV_per_atom": 86, "magnetic_order": "none"}, "notes_on_the_results": {"notes": ["The plasma frequency is 3.37 eV in the ab plane and 0.17 along c, with a root mean square of 2.75. On their own k-mesh, these sums have 0.092 states per eV and atom at the Fermi level.", "The resistivity times λ is 36.7 × 10⁻¹⁶ Ω m² in the ab plane and 3800 along c, with a harmonic mean of 54.7. A product of over 999 isn't given as a value, since it is only rough, and the k-mesh's noise can make it far too low.", "A plasma frequency under 0.2 eV may be mostly the k-mesh's noise."]}, "run_times": {"this_property": ["r²SCAN single point with band energies (11 atoms, 243 k-points, bands at 40 k-points): 10 s on 4 vCPUs (AMD EPYC).", "r²SCAN single point with band energies, 4 runs (11 atoms, 243 k-points): from 10 s (bands at 87 k-points) to 20 s (bands at 320 k-points) on 16 vCPUs (AMD EPYC), summing to 56 s.", "BoltzTraP2, band interpolation and Boltzmann transport, 3 runs (11 atoms, 3 bands): from 4 s (40 irreducible k-points) to 4 s (218 irreducible k-points) on 4 vCPUs (Intel Xeon), summing to 12 s.", "Together these used 16 vCPU-minutes."]}}